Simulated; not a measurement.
{"formula": "ZrCuGeP", "space_group": "P4/nmm", "property": "orbital make-up of the electronic states", "method": {"name": "r²SCAN, with Löwdin's projections of the states", "program": "our DFT code", "known_error": "In our tests on 61 crystals, our DFT code and VASP agreed within 0.05 eV on a centre and 1 point on a share nine times in ten, but another choice of orbitals often changes a share by 10 to 60% of itself, and typically moves a centre by 0.1 eV, or by 0.3 for an early metal's d and 0.7 for a metal's p."}, "notes": ["Our DFT code projects the states on free atoms' orbitals, made orthogonal by Löwdin's method, and our own script averages over energy, so counts and shares are approximate.", "A shell's centre is the mean energy of the middle 80% of its filled states, over all its element's atoms, and its marks are the means around their 10% and 90% points. Its count includes its share of the bonds, so a formally empty shell has one too.", "Energies are from the Fermi level, and states are counted down to −12 eV, or −17 for Zr 4d, Ge 4s, Ge 4p and P 3p. A shell may have gaps between its marks, so its centre is a mean and needn't be a level. Weight in a distant band can pull a mark far out, and the centre too.", "Densities of states are of both spins, and are converged to about 5%, except beside narrow peaks and in dips. Those at the Fermi level are averaged over about 0.1 eV, so beside a steep edge they take in its tail.", "The rest of the states lies in shells that aren't named, such as most elements' outer s, or in no orbital, as between the atoms. Most metals' empty p shells aren't projected on, so their neighbours' counts and shares take in part of that weight."], "structure": {"origin_choice": 2, "cell": {"a": 3.636, "c": 9.502}, "sites": [["Zr", "2c", 0.25, 0.25, 0.2665], ["Cu", "2a", 0.75, 0.25, 0], ["Ge", "2b", 0.75, 0.25, 0.5], ["P", "2c", 0.25, 0.25, 0.8331]], "relaxed_in": "r²SCAN", "starting_structure": "a calculated one from the Alexandria database"}, "values": {"filled_shells": {"Zr 4d": {"electrons_per_atom": 3.2, "centre_eV": -3.24, "lower_mark_eV": -8.4, "upper_mark_eV": -1.1}, "Cu 3d": {"electrons_per_atom": 9.7, "centre_eV": -4.08, "lower_mark_eV": -5.6, "upper_mark_eV": -2.5}, "Ge 4s": {"electrons_per_atom": 1.3, "centre_eV": -9.16, "lower_mark_eV": -12.4, "upper_mark_eV": -4.2}, "Ge 4p": {"electrons_per_atom": 2.8, "centre_eV": -3.97, "lower_mark_eV": null, "upper_mark_eV": -1.5}, "P 3p": {"electrons_per_atom": 4.0, "centre_eV": -4.58, "lower_mark_eV": -6.9, "upper_mark_eV": -1.7}}, "states_at_the_fermi_level_per_eV_per_atom": 0.12, "mean_states_per_eV_per_atom_in_ranges_from_the_fermi_level": {"−1.5 to 0 eV": 0.23, "−0.3 to 0 eV": 0.081, "0 to 0.3 eV": 0.16, "0 to 1.5 eV": 0.35}, "shares_at_the_fermi_level_percent": {"Zr 4d": 50, "Ge 4p": 16, "P 3p": 14, "Cu 3d": 6, "Ge 4s": 4, "the rest": 9}, "states_at_the_fermi_level_per_eV_per_atom_of_its_element": {"Zr 4d": 0.23, "Cu 3d": 0.029, "Ge 4s": 0.019, "Ge 4p": 0.076, "P 3p": 0.065}}, "ground_state": {"method": "r²SCAN", "program": "our DFT code", "energy_above_hull_meV_per_atom": 22, "magnetic_order": "none"}, "notes_on_the_results": {"notes": ["Part of Ge 4p lies far down, among the s bands, which pull its lower mark down to −9.7 eV, so that isn't given as a value.", "Within 1.5 eV of the Fermi level the density of states, per eV and atom and averaged over about 0.1 eV, is highest (0.49) at the lower end of that range. Within 1.5 eV of the Fermi level it is lowest (0.075) at −0.10 eV."]}, "run_times": {"this_property": ["Our DFT code, r²SCAN single point with density of states (8 atoms, 400 k-points, 2,268-point k-mesh for the density of states): 14 s on 16 vCPUs (AMD EPYC)."]}}